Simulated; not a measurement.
{"formula": "ZrSiS", "space_group": "P4/nmm", "property": "sound speeds, the Debye temperature, and rough estimates of the thermal conductivity", "method": {"name": "Christoffel's equation for sound, starting from the crystal as relaxed in r²SCAN+rVV10", "program": "dft", "run_in": "r²SCAN+rVV10", "by_quantity": ["Debye temperature, longitudinal speed of sound, transverse speed of sound: r²SCAN+rVV10, from the elastic constants"], "in_general": "The elastic constants, from strained cells in the ground state's own method, give the speeds and the Debye temperature. Cahill's model gives the conductivity of a glass, and Slack's formula a rough one for the crystal, with no scattering calculated and the anharmonicity guessed from Poisson's ratio. In our test on 51 measured crystals, with r²SCAN's elastic constants, Slack's was typically off by a factor of 2.6, either way. The ground state's own program gives the stresses. Our own scripts fit the elastic constants to them, and apply the published formulas."}, "values": {"longitudinal_sound_speed_of_a_polycrystal_in_km/s": 7.36, "shear_sound_speed_of_a_polycrystal_in_km/s": 4.44, "Debye_mean_of_the_sound_speeds_in_km/s": 4.89, "highest_sound_speed_in_any_direction_in_km/s": 7.92, "lowest_sound_speed_in_any_direction_in_km/s": 4.04, "acoustic_impedance_of_a_polycrystal_in_MRayl": 36.3, "Debye_temperature_from_the_elastic_constants_in_K": 567, "least_lattice_thermal_conductivity_at_300_K_by_Cahill's_model_in_W/(m_K)": 1.12, "lattice_thermal_conductivity_at_300_K_by_Slack's_formula_in_W/(m_K)": null}, "structure": {"origin_choice": 2, "cell": {"a": 3.543, "c": 8.112}, "sites": [["Zr", "2c", 0.25, 0.25, 0.2691], ["Si", "2a", 0.75, 0.25, 0], ["S", "2c", 0.25, 0.25, 0.622]], "relaxed_in": "r²SCAN+rVV10", "starting_structure": "a measured one from the Crystallography Open Database"}, "notes_on_the_results": {"notes": ["Sound, from the elastic constants by the DFT code's r²SCAN+rVV10: in a polycrystal 7.36 km/s lengthwise and 4.44 in shear, from a bulk modulus of 138 GPa, a shear modulus of 97.5 GPa and a density of 4.94 g/cm³. Its acoustic impedance is 36.3 MRayl.", "The three waves' speeds in km/s are 7.50, 5.20 and 4.34 along a; 6.58, 4.34 and 4.34 along c. Over all directions they range from 4.04 to 7.92.", "Debye temperature: 567 K, from a mean speed of 4.89 km/s, which is over the single crystal's directions and weights the slowest waves most.", "Cahill's model gives 1.12 W/(m K) at 300 K for the conductivity that its lattice would have as a glass, which is roughly the least that it could have.", "In r²SCAN+rVV10 it is a metal, whose electrons carry and scatter heat, so Slack's estimate is left out."]}, "run_times": {"this_calculation": ["r²SCAN+rVV10 relaxation in a fixed cell for the elastic constants, 4 runs (6 atoms, 3,249 k-points, 5 steps): 29 to 68 s each on 16 vCPUs, summing to 3.3 min."]}}